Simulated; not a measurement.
{"formula": "RbAg2AsS4", "space_group": "I-42m", "property": "electric field gradients and quadrupole couplings", "method": {"name": "r²SCAN+rVV10", "program": "dft", "known_error": "In our tests on 74 crystals, 83 quadrupole couplings of various elements lay typically 10% from the measured ones, and within 25% four times in five, though small ones can be far off."}, "notes": ["The gradients are for atoms at rest. Vzz is the tensor's principal value of largest size. A coupling is the size of eQVzz/h, for the isotope's tabulated quadrupole moment Q (Stone, IAEA, INDC(NDS)-0833, 2021).", "The remaining notes are on the crystal's structure and ground state.", "r²SCAN+rVV10 puts Cu's and Ag's filled d levels too high, so such a compound's gap is typically 0.6 to 1.1 eV too narrow, and can close."], "structure": {"cell": {"a": 6.754, "c": 8.339}, "sites": [["Rb", "2a", 0, 0, 0], ["Ag", "4d", 0, 0.5, 0.25], ["As", "2b", 0, 0, 0.5], ["S", "8i", 0.1877, 0.1877, 0.3512]], "relaxed_in": "r²SCAN+rVV10", "starting_structure": "a calculated one from the Open Quantum Materials Database"}, "values": {"sites": {"Rb": {"Vzz_1e21_V_per_m2": 0.45, "asymmetry": 0.0, "isotope": "87Rb", "quadrupole_coupling_size_MHz": 1.47, "highest_NQR_line_MHz": 0.734}, "Ag": {"Vzz_1e21_V_per_m2": 8.74, "asymmetry": 0.0}, "As": {"Vzz_1e21_V_per_m2": 0.87, "asymmetry": 0.0, "Vzz_axis": "along c", "isotope": "75As", "quadrupole_coupling_size_MHz": 6.51, "highest_NQR_line_MHz": 3.25}, "S": {"Vzz_1e21_V_per_m2": 20.5, "asymmetry": 0.55, "isotope": "33S", "quadrupole_coupling_size_MHz": 34.4, "highest_NQR_line_MHz": 18.0}}}, "ground_state": {"method": "r²SCAN+rVV10", "program": "dft", "energy_above_hull_meV_per_atom": 0, "magnetic_order": "none"}, "notes_on_the_results": {"notes": ["By Löwdin's projections, As's p orbital along the axis of Vzz holds 0.91 electrons, and the two across it 0.91 each on average. These counts move charge from anions to cations, so they compare only between sites with like neighbours, and to about 0.03 electron. In our tests an imbalance of under 0.2 electron followed the gradient poorly."]}, "run_times": {"this_property": ["r²SCAN+rVV10 single point with electric field gradients (8 atoms, 192 k-points): 19 s on 4 vCPUs (Intel Xeon).", "r²SCAN+rVV10 single point (8 atoms, 192 k-points): 24 s on 4 vCPUs (Intel Xeon).", "Together these used 2.9 vCPU-minutes."]}}